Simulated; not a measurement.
{"formula": "Ag9GaSe6", "space_group": "P2_13", "property": "a calculation that gave no result", "of": {"calculation": "the study of a defect", "settings": {"put": "vacancy", "on": "Se", "light": true}}, "method": {"name": "the study of a defect, for the crystal as relaxed in r²SCAN", "program": "VASP 6.6.1"}, "notes": ["The remaining notes are on the crystal's structure and ground state.", "r²SCAN puts Cu's and Ag's filled d levels too high, so such a compound's gap is typically 0.6 to 1.1 eV too narrow, and can close."], "structure": {"cell": {"a": 11.186}, "sites": [["Ag", "12b", 0.0175, 0.0224, 0.2187], ["Ag", "12b", 0.0742, 0.8833, 0.6793], ["Ag", "12b", 0.0816, 0.617, 0.7107], ["Ga", "4a", 0.7422, 0.7422, 0.7422], ["Se", "4a", 0.2243, 0.2243, 0.2243], ["Se", "4a", 0.6196, 0.6196, 0.6196], ["Se", "4a", 0.9861, 0.9861, 0.9861], ["Se", "12b", 0.115, 0.1236, 0.6501]], "relaxed_in": "r²SCAN", "starting_structure": "a measured one from the Crystallography Open Database"}, "ground_state": {"method": "r²SCAN", "program": "our DFT code", "energy_above_hull_meV_per_atom": 0, "magnetic_order": "none"}, "notes_on_the_results": {"notes": ["The permittivity, which a charged cell's correction needs, couldn't be calculated. A run of the perturbation theory didn't finish."]}, "run_times": {"this_calculation": ["Our DFT code, r²SCAN single point (64 atoms, 2×2×2 k-mesh): 88 s on 4 vCPUs (Intel Xeon Platinum 8488C).", "Our DFT code, HSE06 single point with band energies, 2 runs (64 atoms, 4 k-points): 16 min (bands at 3 k-points) and 18 min (bands at 2 k-points) on 32 vCPUs (Intel Xeon).", "Our DFT code, HSE06 single point (64 atoms, 4 k-points): 9.3 min on 32 vCPUs (Intel Xeon).", "Our DFT code, r²SCAN single point with band energies (64 atoms, 3×3×3 k-mesh, bands at 4 k-points): 87 s on 16 vCPUs (Intel Xeon).", "Our DFT code, r²SCAN DFPT permittivity and Born charges with their ground state (64 atoms, 2×2×2 k-mesh): 32 min on 32 vCPUs (Intel Xeon).", "Our DFT code, r²SCAN DFPT Γ-point phonons with their ground state, unfinished (64 atoms, 2×2×2 k-mesh): 15 h on 32 vCPUs (Intel Xeon)."]}}